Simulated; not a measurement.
{"formula": "Mg4P6N12S", "space_group": "I-43m", "property": "point defect", "of": {"defect": "interstitial Mg"}, "method": {"name": "HSE06 supercell at one k-point, with the atoms held where r²SCAN left them after a search in PBEsol, and corrected for its size", "program": "VASP 6.6.1, with our DFT code for the band gap and the permittivities, and pydefect 0.10.1 for the correction", "known_error": "This sort of defect wasn't checked systematically, but donors' levels deeper than 0.1 eV were 0.3 eV from measured ones on average, and anion vacancies' 0.5 eV."}, "notes": ["VASP then ran HSE06 on six of the defect's structures and on the perfect cell, with the atoms held. Those are the states that were stable in r²SCAN or might become so, and the hybrid hasn't tested any other charge. The valence-band top is the perfect cell's highest level, moved by r²SCAN's step from its k-point to the true top, and the gap of 6.4 eV is HSE06's by our DFT code.", "Only its likeliest places were calculated, so a lower one may have been missed. Only the nearest neighbours are listed, so longer bonds may be left out.", "The remaining notes are on the crystal's structure and ground state.", "The gap in r²SCAN is typically 20 to 30% too narrow, by our tests."], "caution": "Some of these results are doubtful; see the notes after them.", "values": {"host_band_gap_eV": 6.35, "stable_charges": [2, 1, 0], "further_charges_may_be_stable": true, "transition_levels": [{"charges": "+2/+1", "above_valence_band_eV": 4.57, "below_conduction_band_eV": 1.79}, {"charges": "+1/0", "above_valence_band_eV": 4.9, "below_conduction_band_eV": 1.45}]}, "structure": {"cell": {"a": 8.285}, "sites": [["Mg", "8c", 0.1713, 0.1713, 0.1713], ["P", "12d", 0.25, 0.5, 0], ["N", "24g", 0.1428, 0.1428, 0.4173], ["S", "2a", 0, 0, 0]], "relaxed_in": "r²SCAN", "starting_structure": "a measured one from the Crystallography Open Database"}, "ground_state": {"method": "r²SCAN", "program": "our DFT code", "energy_above_hull_meV_per_atom": 0, "magnetic_order": "none"}, "notes_on_the_results": {"notes": ["Charges from +2 to −4 were calculated, in a supercell of 92 atoms whose images lie 11.7 Å apart. There, at one mean-value k-point, away from Γ, VASP relaxed 15 defect structures with PBEsol, and then, with r²SCAN, the best at each charge that the defect held. A relaxation stops, often at its first step in the second functional, once it is predicted to gain under 4 meV more in the first or 8 meV in the second, and that gain is counted. One that runs out of steps may have up to 50 meV left. The size correction (after Kumagai and Oba) uses a static permittivity of 7.4.", "The study in r²SCAN has these doubts. A charge more negative than 0 would be unusual for this defect, and isn't counted. Whether a charge more negative than 0 is stable isn't known, since that turns on an energy that this method can't give. The hybrid ran only on its structures, so a level beside a charge of −2 isn't settled here either.", "As the Fermi level rises through the gap, the defect's charge seems to go from +2 to +1, then 0, then −2. (+2/+1) lies 4.57 eV above the valence-band top and 1.79 eV below the conduction-band bottom. (+1/0) lies 4.90 eV above the valence-band top and 1.45 eV below the conduction-band bottom. (0/−2) isn't settled, and came out 6.00 eV above the valence-band top and 0.35 eV below the conduction-band bottom. It takes more than one electron at once (negative U), and there the charge −1 lies 0.19 eV higher.", "Counting from the valence-band top, the study from r²SCAN's energies, in the same gap, has (+2/+1) at 4.60 eV; (+1/0) at 5.06 eV; (0/−2) at 5.93 eV. Not all of that study's levels are settled.", "At a charge of +2, it has 3 N at 2.14 Å, 1 S at 2.37 Å and 1 Mg at 2.58 Å. At a charge of +1, with one unpaired electron and 61% of the atoms' spin on one Mg and one S, it has 3 N at 2.21 Å, 1 Mg at 2.60 Å and 1 S at 2.80 Å. At a charge of 0, it has 3 N at 2.24 Å and 1 Mg at 2.58 Å. At a charge of −2, it has 3 N at 2.19 to 2.31 Å and 1 Mg at 2.58 Å, and one N atom has moved 0.9 Å off its site.", "At a charge of −4 at least one starting structure didn't settle, or rearranged the whole cell, and is left out. At a charge of −2 the defect has more electrons than its kind usually holds. The extra electrons may be trapped on the host's atoms beside it, and no run shows whether they would be lower if trapped far away.", "HSE06 often makes so wide a gap too narrow, by a few tenths of an eV or, in the widest, by over 2 eV, so levels may lie further from one edge or both than is given, and one just inside the true gap may be missed."]}, "run_times": {"this_property": ["Our DFT code, r²SCAN single point (23 atoms, 32 k-points): 11 s on 4 vCPUs (AMD EPYC).", "Our DFT code, HSE06 single point with band energies (23 atoms, 3×3×3 k-mesh, bands at 2 k-points): 33 s on 16 vCPUs (AMD EPYC).", "Our DFT code, r²SCAN single point with band energies (23 atoms, 4×4×4 k-mesh, bands at 4 k-points): 13 s on 4 vCPUs (AMD EPYC).", "Our DFT code, r²SCAN DFPT Γ-point phonons, permittivity and Born charges with their ground state (23 atoms, 32 k-points, further k-points of its own for the field's response): 92 s on 16 vCPUs (Intel Xeon).", "pydefect, finite-size charge corrections, 24 runs: 2 to 3 s each on 4 vCPUs, summing to 51 s.", "Its runs, timed or not, include those on the perfect crystal, and the semilocal search for the defect's structures."]}}